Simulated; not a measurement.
{"step": "Ta(CH3O)5(NH3)* → Ta(CH3O)5(NH2)* + H*", "face": "ε-TaN(10-11)", "about": "Part of a network of reactions for the thermal atomic layer deposition of TaN on itself. The slab was cut from the crystal at rev-vdW-DF2's lattice (a = 5.210, c = 2.913 Å), and is 9.2 Å thick, with its lowest 58% of atoms held and N outermost. In rev-vdW-DF2 it had the lowest surface energy of 12 endings with the film's own formula, of 4 low-index faces that aren't polar, each in its smallest cell. In rev-vdW-DF2's tests of this slab with Cl, CO and an adatom, a finer k-mesh than the energies' moved an energy of adsorption by up to 0.02 eV (0.7%), a wider cell (where the site was the same) by 0.006 eV (0.3%), and more held layers by 0.03 eV (1.1%), where the percentages are of those energies' mean size. Vibrations are taken on a rigid slab, so by the reduced mass the stretch of a bond to one of its N, other than H's, can be a quarter or more too low. The film is taken to be this form of the crystal, though it may grow in another, or be amorphous.", "method": "Plane-wave PAW DFT in our DFT code. rev-vdW-DF2 made the structures and vibrations, from starts that learned potentials proposed, and r²SCAN+rVV10, optB88-vdW and RPBE are single points on those structures. optB88-vdW is close kin to rev-vdW-DF2, so their agreement shows little, and RPBE has no dispersion, so it binds large fragments too weakly. A star marks what is adsorbed. Each fragment is alone in its cell on a clean face, where a film that grows is crowded and rough. Energies are electronic, with no zero-point energy unless they say so. The slab is Ta84N84, with its lowest 98 atoms held, in a cell of 1.96 nm² by 27.5 Å, with a dipole correction. Its k-mesh is 2×2 shifted for structures and 2×2 shifted for energies, which are extrapolated from a Gaussian smearing of 0.2 eV. Each energy had a search for lower electronic states. rev-vdW-DF2's also tested for a magnet, and the other methods have spin only where it found one. Wavenumbers are with the slab held still, so by the reduced mass the stretch of a bond to one of its atoms is too low, by up to about half where that atom is much the lighter. Reactants and products are each at their lowest found, and apart, from runs that aren't among those timed here. Atoms count as bonded within 1.22 times the sum of their covalent radii plus 0.1 Å, and hollows of different stacking aren't told apart.", "search": "The learned potential PET-MAD began 18 scans and 40 guesses with the bonds half made, and refined the lowest, which it also tried at 24 other places. Another learned potential climbed from 32 copies of the lowest tops. DFT tried 2 of the lowest paths, and a lower one may exist. Moves between sites and conformers are taken to be faster than the step. One calculator jumped between all these structures, which is the likely cause of any warning on its trajectory's energy.", "known_errors": ["Against 15 barriers of small molecules on Ru, Rh, Ir and NiAl, derived from measurements (three are those of functionals that match molecular beams, one of them RPBE), the mean absolute error was 0.41 eV (46% of the mean size) in rev-vdW-DF2, 0.50 (55%) in r²SCAN+rVV10, 0.35 (39%) in optB88-vdW and 0.16 (18%) in RPBE. On average rev-vdW-DF2 put the 7 from the gas 0.56 eV (77%) too low, the 5 splittings on the surface 0.29 eV (31%) too low and the 3 recombinations 0.28 eV (22%) too high. In rev-vdW-DF2, 29 differences between them of over 0.2 eV (0.87 on average) were 58% off, and 86% had the right sign. So rev-vdW-DF2 missed our pass mark (0.2 eV and 25%, with differences under 50% off and 85% right in sign). RPBE met it. Trends between faces are barely tested. No measured case had a halogen, a precursor or a large ligand, or was on Mo or a silicide.", "In all 26 whole reactions that were checked against tabulated enthalpies (of metal halides, carbonyls and RuO₄), all four methods put the way from the gaseous precursor to the film too far uphill, by a mean 1.6 to 1.9 eV a molecule (47% to 57% of the mean size). Their spread doesn't show this error, and how it's shared among the steps is unknown.", "A random 162 steps were searched again on PET-MAD alone, about three times as hard and from another seed. In rev-vdW-DF2 its top was over 0.1 eV lower (about 14% of a typical barrier) in 24, and that much higher in 11. Only 10 of the lower ones were converged saddles that lead to the products, and those were at most 0.5 eV lower.", "As a test of the program alone, VASP made r²SCAN+rVV10 single points on the same structures for 1099 steps of smaller fragments without spin. Its barriers differed from our DFT code's by a mean 0.004 eV (0.6% of their mean size), and by at most 0.03."], "outcome": "The top is a saddle that was converged on DFT's forces, with a negative curvature along its mode. DFT relaxations from its two sides gave the structures before and after it. Those could stop at 0.05 eV/Å, so either may be a shelf and no true minimum.", "top_above_the_reactants_eV": {"rev-vdW-DF2": 1.15, "r²SCAN+rVV10": 1.18, "optB88-vdW": 1.17, "RPBE": 1.11, "range": "0.07 eV, 6% of their mean size (0.03 eV without RPBE)"}, "reaction_energy_eV": {"rev-vdW-DF2": -0.47, "r²SCAN+rVV10": -0.6, "optB88-vdW": -0.45, "RPBE": -0.17, "range": "0.43 eV, 102% of their mean size (0.15 eV without RPBE)", "signs": "agree"}, "rates": {"about": "By transition-state theory, at kT/h over the highest in free energy of the top and the two sides, with no tunnelling, diffusion or count of equivalent paths. Where two fragments meet, a constant is per site, and is to be multiplied by both coverages. The adsorbate's atoms vibrate harmonically on a rigid slab, with imaginary modes and those under 50 cm⁻¹ raised to that, which understates the entropy of what is loosely bound.", "°C": [200, 300, 400], "forward": {"rev-vdW-DF2_zero_point_change_to_the_top_eV": -0.13, "rev-vdW-DF2_prefactor_over_the_top_at_300_°C_per_s": "4.5e+12", "log10_rate_constant_per_s": {"rev-vdW-DF2": [1.8, 3.7, 5.0], "r²SCAN+rVV10": [1.5, 3.4, 4.8], "optB88-vdW": [1.5, 3.5, 4.9], "RPBE": [2.2, 4.0, 5.3], "range": [0.7, 0.6, 0.5], "range_without_RPBE": [0.3, 0.3, 0.2]}}, "backward": {"rev-vdW-DF2_zero_point_change_to_the_top_eV": -0.07, "rev-vdW-DF2_prefactor_over_the_top_at_300_°C_per_s": "6.4e+13", "log10_rate_constant_per_s": {"rev-vdW-DF2": [-2.8, 0.2, 2.3], "r²SCAN+rVV10": [-4.5, -1.2, 1.1], "optB88-vdW": [-2.8, 0.2, 2.3], "RPBE": [0.8, 3.1, 4.8], "range": [5.3, 4.3, 3.7], "range_without_RPBE": [1.7, 1.4, 1.2]}}}, "in_rev-vdW-DF2": {"apart": {"Ta(CH3O)5(NH3)*": "Ta to 1 N and 4 Ta; O to 1 Ta (×3)", "Ta(CH3O)5(NH2)*": "Ta to 3 Ta; O to 1 Ta (×2); O to 2 Ta; N to 1 Ta", "H*": "H to 2 Ta"}, "along_the_path": {"before": {"eV_against_the_top_on_the_structures_mesh": -1.14, "parting_N27–H30_Å": 1.03, "bonded": "Ta to 1 N and 4 Ta; O to 1 Ta (×3)"}, "top": {"eV_against_the_top_on_the_structures_mesh": 0.0, "parting_N27–H30_Å": 1.52, "bonded": "Ta to 1 N and 4 Ta; O to 1 Ta (×3); H to 1 N"}, "after": {"eV_against_the_top_on_the_structures_mesh": -0.1, "parting_N27–H30_Å": 1.92, "bonded": "Ta to 4 Ta; O to 1 Ta (×3); H to 1 N"}}, "at_the_top": {"bonds_to_the_slab_Å": {"Ta1–N(s)": [2.58], "Ta1–Ta(s)": [3.17, 3.32, 3.48, 3.53], "O16–Ta(s)": [1.99], "O21–Ta(s)": [2.08], "O26–Ta(s)": [2.06], "H30–N(s)": [1.16]}, "own_bonds_Å": {"Ta1–O6": 1.94, "C2–O6": 1.41, "Ta1–O11": 1.93, "C7–O11": 1.39, "Ta1–O16": 2.39, "C12–O16": 1.43, "Ta1–O21": 2.22, "C17–O21": 1.44, "Ta1–O26": 2.21, "C22–O26": 1.44, "Ta1–N27": 2.14}, "bader_charge_e": -0.58, "bader_charges_e": {"Ta1": 2.42, "C2": 0.53, "O6": -1.09, "C7": 0.55, "O11": -1.12, "C12": 0.48, "O16": -1.15, "C17": 0.47, "O21": -1.15, "C22": 0.46, "O26": -1.17, "N27": -1.17}, "work_function_eV": {"clean": 4.27, "with_it": 3.59}, "d_band_centre_of_the_bonded_atoms_when_clean_eV": 0.9, "largest_move_of_a_slab_atom_Å": 0.23, "wavenumbers_cm-1": "309i 36 60 63 79 92 97 102 123 125 138 143 154 162 172 178 186 213 220 225 239 252 267 279 292 301 320 343 355 367 417 449 463 481 498 512 518 556 761 894 967 1001 1004 1064 1101 1120 1123 1123 1125 1125 1134 1136 1141 1145 1153 1158 1366 1397 1404 1406 1414 1415 1420 1421 1424 1428 1431 1434 1436 1444 1448 1451 1509 2822 2893 2896 2907 2915 2918 2918 2947 2965 2969 2986 2991 3018 3021 3050 3416 3514", "structure_Å": "Ta1 0.00 0.00 1.78; C2 -0.50 0.40 4.74; H3 0.55 0.25 5.06; H4 -1.17 0.04 5.53; H5 -0.66 1.49 4.61; O6 -0.77 -0.29 3.54; C7 1.15 2.88 2.49; H8 0.79 3.85 2.11; H9 2.16 2.69 2.06; H10 1.26 2.96 3.59; O11 0.24 1.88 2.14; C12 -3.01 1.41 2.47; H13 -3.00 0.65 3.26; H14 -4.04 1.52 2.08; H15 -2.69 2.38 2.89; O16 -2.13 1.03 1.42; C17 -2.39 -2.16 2.38; H18 -2.57 -3.21 2.08; H19 -1.88 -2.14 3.35; H20 -3.35 -1.64 2.45; O21 -1.55 -1.54 1.39; C22 0.71 -3.11 2.33; H23 0.49 -2.78 3.36; H24 1.59 -3.76 2.33; H25 -0.15 -3.66 1.93; O26 1.00 -1.95 1.53; N27 1.93 0.06 2.70; H28 2.36 -0.82 3.00; H29 2.18 0.81 3.34; H30 2.21 0.17 1.21; Ta(s) 0.50 0.80 -1.24; Ta(s) -1.88 -1.61 -0.66; Ta(s) 1.42 -1.97 -0.49; Ta(s) -2.12 1.76 -0.43; N(s) 1.95 0.01 0.10"}}, "notes": ["Whatever has over nine atoms other than H is in a wider cell than the rest. Each energy is taken against its own cell's clean slab."], "run_times": ["a search for a fragment's poses with the learned potential PET-MAD (198 atoms): 3,952 s on 16 vCPUs (Intel Xeon).", "a search for a step's saddles with the learned potential PET-MAD (198 atoms): 4,094 s on 16 vCPUs (AMD EPYC).", "rev-vdW-DF2 search for a saddle and its ends in our DFT code, with the learned potential PET-MAD choosing the steps (198 atoms): 7,526 s on 16 vCPUs (Intel Xeon).", "rev-vdW-DF2 relaxation of a slab in our DFT code (168 atoms): 202 s on 16 vCPUs (Intel Xeon).", "a run of our DFT code that needed more memory, 2 runs (168 to 198 atoms): 312 to 371 s each on 16 vCPUs (AMD EPYC).", "rev-vdW-DF2 single point on a slab in our DFT code, with a search for lower electronic states, 2 runs (168 to 198 atoms): 890 to 994 s each on 32 vCPUs (AMD EPYC).", "r²SCAN+rVV10 single point on a slab in our DFT code, with a search for lower electronic states, 2 runs (168 to 198 atoms): 784 to 1,000 s each on 16 vCPUs (AMD EPYC, Intel Xeon).", "optB88-vdW single point on a slab in our DFT code, with a search for lower electronic states, 2 runs (168 to 198 atoms): 260 to 496 s each on 16 vCPUs (Intel Xeon).", "RPBE single point on a slab in our DFT code, with a search for lower electronic states, 2 runs (168 to 198 atoms): 218 to 431 s each on 16 vCPUs (AMD EPYC, Intel Xeon).", "rev-vdW-DF2 single point on a slab in our DFT code, with a search for lower electronic states (168 atoms): 192 s on 16 vCPUs (AMD EPYC).", "searches for saddles and their ends with a learned potential, and not DFT (198 atoms): 54 s on one shared H100.", "rev-vdW-DF2 force constants of an adsorbate by finite differences in our DFT code, 5 runs (198 atoms): 4,296 to 6,269 s each on 16 vCPUs (AMD EPYC, Intel Xeon)."]}